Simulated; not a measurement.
{"formula": "MnPdPtZn", "space_group": "I-4m2", "property": "Bader charges", "method": {"name": "r²SCAN, with Bader's analysis of the density", "program": "our DFT code", "known_error": "In our tests on over 100 crystals, our DFT code's and VASP's mean charges of an element differed by 0.01 e in the median, and by about 0.3 e at most, in perchlorates, where our DFT code's match a calculation with all the electrons."}, "notes": ["A Bader charge is not an oxidation state: in a salt it's usually smaller, and in an alloy it also counts how the atoms share the space.", "Our own script averages the atoms' charges, and gives any maximum of the density on a bond between two like atoms of a non-metal or metalloid to those atoms.", "Electrons between the atoms, as in an electride, count as an atom's unless the density has a maximum there.", "The values leave out spin–orbit coupling.", "The remaining notes are on the crystal's structure and ground state.", "r²SCAN can give a metal moments that are too large, or that the real one lacks, and can choose the wrong order."], "values": {"mean_charges_e": {"Mn": 0.97, "Pd": -0.46, "Pt": -1.0, "Zn": 0.49}, "mean_basin_volumes_Å3": {"Mn": 10.3, "Pd": 16.4, "Pt": 19.7, "Zn": 11.0}}, "structure": {"cell": {"a": 4.066, "c": 6.959}, "sites": [["Mn", "2a", 0, 0, 0], ["Pd", "2c", 0, 0.5, 0.25], ["Pt", "2d", 0, 0.5, 0.75], ["Zn", "2b", 0, 0, 0.5]], "relaxed_in": "r²SCAN", "starting_structure": "a calculated one from the Open Quantum Materials Database"}, "ground_state": {"method": "r²SCAN", "program": "our DFT code", "energy_above_hull_meV_per_atom": 30, "magnetic_order": "antiferromagnetic"}, "run_times": {"this_property": ["Our DFT code, r²SCAN single point with Bader charges (8 atoms, 720 k-points, spin-polarised): 55 s on 4 vCPUs (AMD EPYC)."]}}